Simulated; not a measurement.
{"formula": "Zr2PdGa3", "space_group": "P6_3/mmc", "property": "Bader charges", "method": {"name": "r²SCAN, with Bader's analysis of the density", "program": "our DFT code", "known_error": "In our tests on over 100 crystals, our DFT code's and VASP's mean charges of an element differed by 0.01 e in the median, and by about 0.3 e at most, in perchlorates, where our DFT code's match a calculation with all the electrons."}, "notes": ["A Bader charge is not an oxidation state: in a salt it's usually smaller, and in an alloy it also counts how the atoms share the space.", "Our own script averages the atoms' charges, and gives any maximum of the density on a bond between two like atoms of a non-metal or metalloid to those atoms.", "Electrons between the atoms, as in an electride, count as an atom's unless the density has a maximum there.", "The remaining notes are on the crystal's structure and ground state.", "r²SCAN can give a metal moments that are too large, or that the real one lacks, and can choose the wrong order."], "caution": "The crystal's structure or ground state is in some doubt; see the notes after the results.", "structure": {"cell": {"a": 5.319, "c": 8.312}, "sites": [["Zr", "4f", "1/3", "2/3", 0.0701], ["Pd", "2a", 0, 0, 0], ["Ga", "6h", 0.8287, 0.6574, 0.25]], "relaxed_in": "r²SCAN", "starting_structure": "a calculated one from the Alexandria database"}, "values": {"mean_charges_e": {"Zr": 1.2, "Pd": -1.15, "Ga": -0.42}, "mean_basin_volumes_Å3": {"Zr": 16.2, "Pd": 19.8, "Ga": 16.6}}, "ground_state": {"method": "r²SCAN", "program": "our DFT code", "energy_above_hull_meV_per_atom": 35, "magnetic_order": "ferromagnetic", "kind_of_order_is_decided_in_this_method": false}, "notes_on_the_results": {"notes": ["The remaining notes are on the crystal's structure and ground state.", "Another structure of this formula, one from Alexandria in space group Cm, lies 21 meV per atom below the crystal.", "The magnetic order is undecided, since the lowest states are too close to rank with confidence."]}, "run_times": {"this_property": ["Our DFT code, r²SCAN single point with Bader charges (12 atoms, 600 k-points, spin-polarised): 59 s on 16 vCPUs (Intel Xeon)."]}}